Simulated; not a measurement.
{"formula": "BaZnF6", "space_group": "R-3m", "property": "band gap", "method": {"name": "HSE06, without phonons or spin–orbit coupling", "program": "dft", "known_error": "We have no test on such magnets, and in our tests on 44 magnetic insulators of 3d metals HSE06 missed the measured gap by 0.7 eV on average."}, "notes": ["Whether the gap is direct is judged in the zone of the magnetic cell, which is 4 times as large as the crystal's primitive cell and folds its bands.", "The remaining notes are on the crystal's structure and ground state.", "r²SCAN can choose the wrong magnetic order, or give one to a crystal that really has none."], "values": {"band_gap_eV": 1.86, "gap_type": "indirect", "least_direct_gap_eV": 1.93, "sizes_of_the_largest_moments_within_atomic_spheres_μB": {"Zn": 0.43, "F": 0.25}}, "structure": {"cell": {"a": 7.424, "c": 7.057}, "sites": [["Ba", "3a", 0, 0, 0], ["Zn", "3b", 0, 0, 0.5], ["F", "18h", 0.1156, 0.8844, 0.6612]], "relaxed_in": "r²SCAN", "starting_structure": "a calculated one from the Alexandria database"}, "ground_state": {"method": "r²SCAN", "program": "dft", "energy_above_hull_meV_per_atom": 75, "band_gap_eV": 0.44, "magnetic_order": "antiferromagnetic"}, "notes_on_the_results": {"notes": ["The remaining notes are on the crystal's structure and ground state.", "The crystal's relaxation began in space group C2/m with 8 atoms in the primitive cell, and ended within 0.03 Å of the higher symmetry of space group R-3m."]}, "run_times": {"this_property": ["HSE06 single point with band energies (32 atoms, 25 k-points, bands at 4 k-points, spin-polarised): 96 s on 16 vCPUs (AMD EPYC)."]}}